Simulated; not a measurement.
{"molecule": "GeH3(NEt2)", "what": "How (diethylamino)germane ionises, takes up an electron and breaks into ions, in the gas", "formula": "C4H13GeN", "ligands": {"NEt2": "diethylamido"}, "about": "Each species is calculated as one molecule in vacuum, in its lowest form found. Molecules are chosen to fill series, and some have never been made.", "series": ["The ions of MH3(NEt2), in the gas", "The ions of Ge(NEt2)X3, in the gas", "The ions of GeH3X, in the gas", "Ions by the loss of H from MH3(NEt2), in the gas", "Ions by the loss of X from Ge(NEt2)X3, in the gas", "Ions by the loss of H from GeH3X, in the gas", "Ions by the loss of NEt2 from MH3(NEt2), in the gas", "Ions by the loss of NEt2 from Ge(NEt2)X3, in the gas", "Ions by the loss of X from GeH3X, in the gas"], "method": {"program": "PySCF 2.15.1, with density fitting. Our own code converges most of its orbitals, by direct minimisation, moves the atoms, and does some of its sums in a faster order.", "structures": "Relaxed in ωB97X-D3(BJ) and def2-TZVP (def2-SVP on C and H past 12 atoms), with core potentials beyond Kr, and with diffuse s and p functions for an anion. Differences of its forces gave the harmonic vibrations. Hirshfeld's charges and spins rest on spherical, spin-restricted Hartree–Fock atoms in their ground configurations, with fractional fillings.", "search": "A neutral's shapes, conformers and spins were searched with the learned potential OrbMol-v2, and then with DFT. Each ion was relaxed in its likely spins, first in def2-SVP, from the neutral's structure, from forms that the potential proposed and, with up to 8 atoms, from stretched and bent ones. It's the lowest form that any start reached, even if its bonds changed. Other isomers weren't searched for, and may lie lower.", "energies": "Differences of single points on those structures, with all electrons and scalar relativity (X2C), in x2c-TZVPPall with diffuse s, p and d functions (on H, x2c-TZVPall with a diffuse s). Each electronic state is the lowest found in ωB97X-D3(BJ), and the other methods start from it. Open shells are unrestricted, and so is a singlet where that was found to lower it. The main method is ωB97M-V, whose VV10 term is added after convergence, and B2GP-PLYP is a double hybrid. Each species has the spin that is lowest in ωB97M-V, unless all three other functionals put another lower. PBE0, and r²SCAN more so, tend to spread a hole or an extra electron too widely, which makes such ions too stable. An anion counts only if it holds its electron, in ωB97M-V and at its own structure, since the energy of one that doesn't depends on the basis.", "CCSD(T)": "On BHandHLYP's determinant of the same state, in x2c-QZVPPall with diffuse s to f functions (on H, x2c-TZVPPall with diffuse s and p). The empty orbitals are cut to the natural ones with fillings over about 10⁻⁴, and MP2 adds the rest. The valence is correlated, with the outer core of groups 1 to 12 and the filled d shell of groups 13 and 14. It isn't extrapolated to a complete basis.", "shared_terms": "Every method's value includes the same spin–orbit shift, from two-component X2C with Boettger's screening, in a split-valence basis, with 30% exact and 70% non-collinear Slater exchange, whose spin part is scaled where a transition metal's spin would otherwise change. In tests that scaling itself lowered a state by up to 0.14 eV (2% of an ionisation energy), and which states had it isn't recorded. The shift can also miss much of a degenerate level's lowering, which matters most in small radicals of heavy metals. Adiabatic values and thresholds are for 0 K, with the same unscaled zero-point energies. Vertical ones have none. An affinity is positive where the anion lies below the neutral.", "neutrals_whose_search_was_refined_in_PBE0-D3(BJ)_in_dft": ["GeH3(NEt2)", "GeH2(NEt2)", "GeH3", "NEt2"]}, "checks_against_measurements": ["On 58 measured vertical ionisation energies of main-group molecules (all closed-shell, and mostly halides, hydrides and organics), ωB97M-V is off by a mean of 0.14 eV (1.3%), which passes the limit of 3% that was set beforehand, as do its trends. It had no case like this one, so this counts as unchecked.", "On 34 measured adiabatic ionisation energies of main-group molecules (mostly small hydrides, halides and alkyls, and none of Ga, In, Sn or Zn), ωB97M-V is off by a mean of 0.16 eV (1.6%), which passes the limit of 3% that was set beforehand, as do its trends. It had no case like this one, so this counts as unchecked.", "On 16 measured thresholds of dissociative ionisation (of halomethanes, three hydrides and three carbonyls), ωB97M-V is off by a mean of 0.25 eV (2.1%), which passes the limit of 3% that was set beforehand, as do its trends. It had no case like this one, so this counts as unchecked.", "Vertical affinities and the other thresholds have no check of their own."], "check_of_the_search": "120 of these molecules, of up to 25 atoms, were drawn at random and calculated again from other starts, with twice the search. Of 63 main-group ones, 59 kept their ionisation energies and adiabatic affinity within 0.05 eV (about 0.5% of an ionisation energy), and in 1 a value changed by over 0.2 eV or only one search found the ion. Of 57 with a transition metal, 54 kept their ionisation energies and adiabatic affinity within 0.05 eV (about 0.5% of an ionisation energy), and in none a value changed by over 0.2 eV or only one search found the ion.", "check_in_a_second_code": "Psi4 1.11 repeated ωB97M-V's single points for 56 small molecules drawn at random, from its own first guess and with no search for the electronic state. Of 99 adiabatic ionisation energies and affinities, 88 agree within 0.02 eV (about 0.2% of an ionisation energy, or 1% of an affinity), and 9 differ by over 0.1 eV. In 8 of those Psi4's total energies are the higher, as they would be if it stopped in a higher state. The median difference is 0.3 meV. ", "ionisation": {"vertical_ionisation_energy": {"eV": {"ωB97M-V": 8.05, "PBE0-D3(BJ)": 7.87, "r²SCAN-D4": 7.78, "B2GP-PLYP-D3(BJ)": 8.04, "CCSD(T)": 8.12}, "agreement": "They agree on its sign, and span 0.34 eV (4% of ωB97M-V's).", "of_which_eV": {"spin–orbit": 0.0}}, "adiabatic_ionisation_energy": {"eV": {"ωB97M-V": 7.51, "PBE0-D3(BJ)": 7.35, "r²SCAN-D4": 7.27, "B2GP-PLYP-D3(BJ)": 7.5, "CCSD(T)": 7.6}, "agreement": "They agree on its sign, and span 0.33 eV (4% of ωB97M-V's).", "of_which_eV": {"zero-point": -0.01, "spin–orbit": 0.0}}, "the_ion's_relaxation_from_the_neutral's_structure_in_ωB97M-V_eV": -0.53, "the_orbital_that_is_emptied_in_ωB97M-V": {"percent_on": {"N 2p": 70, "H 1s": 17, "C 2p": 8}, "rms_radius_Å": 1.6, "without_that_electron_it_is_a": "doublet"}}, "attachment": {"notes": ["At the neutral's structure, GeH3(NEt2)⁻ isn't bound in these calculations, so no vertical affinity is given.", "No form of GeH3(NEt2)⁻ was found that holds its electron and lies less than 1 eV above GeH3(NEt2), in ωB97X-D3(BJ) and without zero-point energy."]}, "breaking": {"a_threshold_is": "The least energy that an electron has to bring, for two parts at rest in their lowest forms. An ion can appear later than that, since no barrier or rate of breaking is calculated, and attachment happens only at the molecule's resonances, which aren't calculated either. A negative threshold means that the step gives out energy. To break a bond into neutrals or an ion pair, an electron usually has to excite the molecule first, which can take several eV more than the energy given. Only the breaks that are listed were calculated, and another, such as one within a ligand or the loss of H2 or HX, may need less.", "breaks": [{"parts": [{"species": "GeH2(NEt2)", "name": "(diethylamido)dihydridogermanium", "spins": {"GeH2(NEt2)": "doublet", "GeH2(NEt2)⁺": "singlet", "GeH2(NEt2)⁻": "singlet"}, "in_ωB97M-V_eV": {"adiabatic ionisation energy": 6.3, "adiabatic electron affinity": 1.56}}, {"species": "H", "name": "hydrogen atom", "spins": {"H": "doublet", "H⁺": "singlet", "H⁻": "singlet"}, "in_ωB97M-V_eV": {"adiabatic ionisation energy": 13.45, "adiabatic electron affinity": 0.76}}], "thresholds": [{"bond dissociation energy at 0 K": "GeH3(NEt2) → GeH2(NEt2) + H", "eV": {"ωB97M-V": 3.33, "PBE0-D3(BJ)": 3.18, "r²SCAN-D4": 3.17, "B2GP-PLYP-D3(BJ)": 3.27, "CCSD(T)": 3.38}, "agreement": "They agree on its sign, and span 0.21 eV (6% of ωB97M-V's).", "of_which_eV": {"zero-point": -0.25, "spin–orbit": 0.0}}, {"dissociative ionisation": "e⁻ + GeH3(NEt2) → GeH2(NEt2)⁺ + H + 2 e⁻", "eV": {"ωB97M-V": 9.62, "PBE0-D3(BJ)": 9.51, "r²SCAN-D4": 9.56, "B2GP-PLYP-D3(BJ)": 9.48, "CCSD(T)": 9.61}, "agreement": "They agree on its sign, and span 0.14 eV (1% of ωB97M-V's).", "of_which_eV": {"zero-point": -0.19, "spin–orbit": 0.0}, "dissociation_energy_of_GeH3(NEt2)⁺_into_these_in_ωB97M-V_eV": 2.12}, {"dissociative ionisation": "e⁻ + GeH3(NEt2) → GeH2(NEt2) + H⁺ + 2 e⁻", "eV": {"ωB97M-V": 16.78, "PBE0-D3(BJ)": 16.82, "r²SCAN-D4": 16.77, "B2GP-PLYP-D3(BJ)": 16.85, "CCSD(T)": 16.99}, "agreement": "They agree on its sign, and span 0.22 eV (1% of ωB97M-V's).", "of_which_eV": {"zero-point": -0.25, "spin–orbit": 0.0}, "dissociation_energy_of_GeH3(NEt2)⁺_into_these_in_ωB97M-V_eV": 9.27}, {"dissociative attachment": "e⁻ + GeH3(NEt2) → GeH2(NEt2)⁻ + H", "eV": {"ωB97M-V": 1.77, "PBE0-D3(BJ)": 1.76, "r²SCAN-D4": 1.74, "B2GP-PLYP-D3(BJ)": 1.83, "CCSD(T)": 1.83}, "agreement": "They agree on its sign, and span 0.09 eV (5% of ωB97M-V's).", "of_which_eV": {"zero-point": -0.33, "spin–orbit": 0.0}}, {"dissociative attachment": "e⁻ + GeH3(NEt2) → GeH2(NEt2) + H⁻", "eV": {"ωB97M-V": 2.56, "PBE0-D3(BJ)": 2.6, "r²SCAN-D4": 2.49, "B2GP-PLYP-D3(BJ)": 2.76, "CCSD(T)": 2.66}, "agreement": "They agree on its sign, and span 0.27 eV (11% of ωB97M-V's).", "of_which_eV": {"zero-point": -0.25, "spin–orbit": 0.0}}, {"ion pair": "e⁻ + GeH3(NEt2) → GeH2(NEt2)⁺ + H⁻ + e⁻", "eV": {"ωB97M-V": 8.86, "PBE0-D3(BJ)": 8.93, "r²SCAN-D4": 8.88, "B2GP-PLYP-D3(BJ)": 8.97, "CCSD(T)": 8.89}, "agreement": "They agree on its sign, and span 0.11 eV (1% of ωB97M-V's).", "of_which_eV": {"zero-point": -0.19, "spin–orbit": 0.0}}]}, {"parts": [{"species": "GeH3", "name": "germyl radical", "spins": {"GeH3": "doublet", "GeH3⁺": "singlet", "GeH3⁻": "singlet"}, "in_ωB97M-V_eV": {"adiabatic ionisation energy": 7.9, "adiabatic electron affinity": 1.63}}, {"species": "NEt2", "name": "diethylaminyl radical", "spins": {"NEt2": "doublet", "NEt2⁺": "singlet", "NEt2⁻": "singlet"}, "in_ωB97M-V_eV": {"adiabatic ionisation energy, to NEt2⁺ (rearranged)": 5.09, "adiabatic electron affinity": 0.66}, "notes": ["NEt2⁺ has 1 stretched or broken C–H bond (1.97 Å) and 1 new N–H contact at a bonding distance (1.02 Å).", "In the search's def2-SVP, the lowest form with the neutral's bonds is a triplet 3.6 eV higher, which may not be a minimum."]}], "thresholds": [{"bond dissociation energy at 0 K": "GeH3(NEt2) → GeH3 + NEt2", "eV": {"ωB97M-V": 2.92, "PBE0-D3(BJ)": 2.8, "r²SCAN-D4": 2.65, "B2GP-PLYP-D3(BJ)": 3.02, "CCSD(T)": 3.04}, "agreement": "They agree on its sign, and span 0.39 eV (13% of ωB97M-V's).", "of_which_eV": {"zero-point": -0.22, "spin–orbit": 0.0}}, {"dissociative ionisation": "e⁻ + GeH3(NEt2) → GeH3⁺ + NEt2 + 2 e⁻", "eV": {"ωB97M-V": 10.82, "PBE0-D3(BJ)": 10.81, "r²SCAN-D4": 10.81, "B2GP-PLYP-D3(BJ)": 10.92, "CCSD(T)": 11.01}, "agreement": "They agree on its sign, and span 0.20 eV (2% of ωB97M-V's).", "of_which_eV": {"zero-point": -0.19, "spin–orbit": 0.0}, "dissociation_energy_of_GeH3(NEt2)⁺_into_these_in_ωB97M-V_eV": 3.31}, {"dissociative ionisation": "e⁻ + GeH3(NEt2) → GeH3 + NEt2⁺ (rearranged) + 2 e⁻", "eV": {"ωB97M-V": 8.01, "PBE0-D3(BJ)": 7.97, "r²SCAN-D4": 7.91, "B2GP-PLYP-D3(BJ)": 8.08, "CCSD(T)": 8.15}, "agreement": "They agree on its sign, and span 0.24 eV (3% of ωB97M-V's).", "of_which_eV": {"zero-point": -0.09, "spin–orbit": 0.0}, "dissociation_energy_of_GeH3(NEt2)⁺_into_these_in_ωB97M-V_eV": 0.5}, {"dissociative attachment": "e⁻ + GeH3(NEt2) → GeH3⁻ + NEt2", "eV": {"ωB97M-V": 1.29, "PBE0-D3(BJ)": 1.23, "r²SCAN-D4": 1.08, "B2GP-PLYP-D3(BJ)": 1.49, "CCSD(T)": 1.43}, "agreement": "They agree on its sign, and span 0.41 eV (32% of ωB97M-V's).", "of_which_eV": {"zero-point": -0.28, "spin–orbit": 0.0}}, {"dissociative attachment": "e⁻ + GeH3(NEt2) → GeH3 + NEt2⁻", "eV": {"ωB97M-V": 2.26, "PBE0-D3(BJ)": 2.22, "r²SCAN-D4": 2.05, "B2GP-PLYP-D3(BJ)": 2.35, "CCSD(T)": 2.3}, "agreement": "They agree on its sign, and span 0.30 eV (13% of ωB97M-V's).", "of_which_eV": {"zero-point": -0.3, "spin–orbit": 0.0}}, {"ion pair": "e⁻ + GeH3(NEt2) → GeH3⁻ + NEt2⁺ (rearranged) + e⁻", "eV": {"ωB97M-V": 6.38, "PBE0-D3(BJ)": 6.4, "r²SCAN-D4": 6.34, "B2GP-PLYP-D3(BJ)": 6.56, "CCSD(T)": 6.54}, "agreement": "They agree on its sign, and span 0.22 eV (3% of ωB97M-V's).", "of_which_eV": {"zero-point": -0.15, "spin–orbit": 0.0}}]}], "notes": ["In ωB97M-V the lowest dissociative ionisation here is e⁻ + GeH3(NEt2) → GeH3 + NEt2⁺ (rearranged) + 2 e⁻, at 8.01 eV. It's the lowest in the other methods too.", "Of the thresholds given, the lowest whose ion keeps its own bonds is e⁻ + GeH3(NEt2) → GeH2(NEt2)⁺ + H + 2 e⁻, at 9.62 eV.", "In ωB97M-V the lowest dissociative attachment here is e⁻ + GeH3(NEt2) → GeH3⁻ + NEt2, at 1.29 eV. It's the lowest in the other methods too."]}, "structures": [{"species": "GeH3(NEt2)", "spin": "singlet", "in_ωB97X-D3(BJ)": {"parts": [{"part": "Ge", "count": 1, "Hirshfeld_charge_e": 0.32}, {"part": "H", "count": 2, "distances_Å": {"Ge–H": 1.537}, "Hirshfeld_charge_e": -0.06}, {"part": "H", "count": 1, "distances_Å": {"Ge–H": 1.548}, "Hirshfeld_charge_e": -0.08}, {"part": "NEt2", "count": 1, "distances_Å": {"Ge–N": 1.841}, "Hirshfeld_charge_e": -0.12}], "angles_degrees": {"H–Ge–H": [108, 110], "H–Ge–N": [106, 110, 112]}, "zero_point_energy_eV": 4.457, "atoms_Å": "Ge 0.000 0.000 0.000; H -0.623 -0.055 -1.404; H 1.069 1.119 0.053; H -1.079 0.316 1.047; C 1.073 -1.249 2.731; C 1.648 -1.800 1.431; N 0.723 -1.664 0.312; C 1.109 -2.426 -0.872; C 2.360 -1.929 -1.602; H 0.936 -0.156 2.689; H 0.095 -1.705 2.948; H 1.754 -1.458 3.571; H 1.862 -2.877 1.560; H 2.626 -1.311 1.236; H 0.257 -2.427 -1.572; H 1.255 -3.478 -0.566; H 3.248 -1.954 -0.950; H 2.228 -0.892 -1.951; H 2.574 -2.556 -2.483"}}, {"species": "GeH3(NEt2)⁺", "spin": "doublet", "⟨S²⟩_in_ωB97M-V": 0.75, "starts_relaxed": {"by the learned potential": 28, "by DFT": 3}, "in_ωB97X-D3(BJ)": {"parts": [{"part": "Ge", "count": 1, "Hirshfeld_charge_e": 0.45, "Hirshfeld_spin": 0.03}, {"part": "H", "count": 3, "distances_Å": {"Ge–H": 1.522}, "Hirshfeld_charge_e": -0.02, "Hirshfeld_spin": 0.0}, {"part": "NEt2", "count": 1, "distances_Å": {"Ge–N": 1.948}, "Hirshfeld_charge_e": 0.59, "Hirshfeld_spin": 0.95}], "angles_degrees": {"H–Ge–H": [115], "H–Ge–N": [102, 103, 104]}, "zero_point_energy_eV": 4.443, "atoms_Å": "Ge 0.000 0.000 0.000; H -0.385 0.102 -1.469; H 1.229 0.804 0.403; H -1.168 0.076 0.975; C 1.251 -1.527 2.515; C 1.002 -2.481 1.362; N 0.572 -1.857 0.128; C 0.606 -2.670 -1.074; C 1.871 -2.342 -1.885; H 2.064 -0.821 2.288; H 0.346 -0.964 2.789; H 1.552 -2.106 3.399; H 0.211 -3.220 1.611; H 1.895 -3.088 1.124; H -0.292 -2.442 -1.669; H 0.588 -3.733 -0.790; H 2.780 -2.557 -1.305; H 1.888 -1.287 -2.199; H 1.878 -2.967 -2.789"}}], "run_times": ["ωB97X-D3(BJ) relaxations of a neutral species, with its vibrations, and its single points in four functionals and with spin–orbit coupling, and its ions at that structure, its Hartree–Fock orbitals and its dipole in small fields, in PySCF, 2 runs (18 to 19 atoms): 638 to 1,022 s each on 8 vCPUs (AMD EPYC).", "CCSD(T) in a quadruple-zeta basis, in PySCF, 9 runs (18 to 19 atoms): 370 to 2,954 s each on 32 vCPUs (AMD EPYC, Intel Xeon).", "search over the ions' shapes, conformers and spins, with the learned potential OrbMol-v2, 4 runs (4 to 19 atoms): 16 to 168 s each on 4 vCPUs (AMD EPYC).", "ωB97X-D3(BJ) relaxations of a cation, with its vibrations, and its single points in four functionals and with spin–orbit coupling, in PySCF, 2 runs (18 to 19 atoms): 399 to 774 s each on 8 vCPUs (AMD EPYC).", "ωB97X-D3(BJ) relaxations of an anion, in PySCF (19 atoms): 568 s on 8 vCPUs (AMD EPYC).", "ωB97X-D3(BJ) relaxations of an anion, with its vibrations, and its single points in four functionals and with spin–orbit coupling, in PySCF (18 atoms): 827 s on 8 vCPUs (AMD EPYC).", "ωB97X-D3(BJ) relaxations of a neutral species, with its vibrations, and its single points in four functionals and with spin–orbit coupling, and its ions at that structure, its Hartree–Fock orbitals and its dipole in small fields, in PySCF, 3 runs (1 to 15 atoms): 6 to 705 s each on 4 vCPUs (AMD EPYC).", "CCSD(T) in a quadruple-zeta basis, in PySCF, 6 runs (1 to 4 atoms): 4 to 35 s each on 4 vCPUs (AMD EPYC).", "ωB97X-D3(BJ) relaxations of a cation, with its vibrations, and its single points in four functionals and with spin–orbit coupling, in PySCF, 3 runs (1 to 15 atoms): 4 to 371 s each on 4 vCPUs (AMD EPYC).", "ωB97X-D3(BJ) relaxations of an anion, with its vibrations, and its single points in four functionals and with spin–orbit coupling, in PySCF, 3 runs (1 to 15 atoms): 4 to 432 s each on 4 vCPUs (AMD EPYC).", "CCSD(T) in a quadruple-zeta basis, in PySCF, 6 runs (15 atoms): 184 to 854 s each on 8 vCPUs (AMD EPYC, Intel Xeon)."]}